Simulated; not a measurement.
{"formula": "YMn9Fe3", "space_group": "C2/m", "property": "electric field gradients and quadrupole couplings", "method": {"name": "r²SCAN", "program": "dft", "known_error": "In our tests on 74 crystals, none a known magnet or with a U, 83 quadrupole couplings lay typically 10% from the measured ones, but small ones can be far off, and in four salts with nearly degenerate d orbitals Fe's Mössbauer splittings were mostly 1.6 to 3 times too large."}, "notes": ["The gradients are for atoms at rest. Vzz is the tensor's principal value of largest size. A coupling is the size of eQVzz/h, for the isotope's tabulated quadrupole moment Q (Stone, IAEA, INDC(NDS)-0833, 2021). A site's number counts its element's sites in the structure's order.", "The gradients are those of the magnetic state, whose order, uneven filling of the orbitals or slight distortion can give a site a gradient or an asymmetry that the structure's symmetry forbids. Where it makes a site's atoms differ, the largest is given. An NQR line leaves out the hyperfine field of that order, which would split it.", "The remaining notes are on the crystal's structure and ground state.", "r²SCAN puts the magnetic metals Cr, Fe and Co too low in energy beside many of their compounds, so one that has been made can seem unstable, most of all where that element is among its competing phases.", "A non-collinear magnetic order, of which none was calculated, may be lower.", "r²SCAN can give a metal moments that are too large, or that the real one lacks, and can choose the wrong order.", "r²SCAN's large moments on Mn made several metals' volumes over 5% too large in our tests."], "caution": "Some of these results are doubtful; see the notes after them.", "structure": {"cell": {"a": 4.787, "b": 12.633, "c": 6.691, "beta": 110.66}, "sites": [["Y", "2a", 0, 0, 0], ["Mn", "2d", 0, 0.5, 0.5], ["Mn", "8j", 0.1113, 0.3825, 0.2293], ["Mn", "8j", 0.1649, 0.1792, 0.348], ["Fe", "2c", 0, 0, 0.5], ["Fe", "4e", 0.25, 0.25, 0]], "relaxed_in": "r²SCAN", "starting_structure": "a calculated one from the Alexandria database"}, "values": {"sites": {"Y": {"Vzz_1e21_V_per_m2": 3.1, "asymmetry": 0.02}, "Mn1": {"Vzz_1e21_V_per_m2": -2.44, "asymmetry": 0.19, "Vzz_axis": "at 37° to its shortest bond (to Fe)", "isotope": "55Mn", "quadrupole_coupling_size_MHz": 19.5, "highest_NQR_line_MHz": 5.81}, "Mn2": {"Vzz_1e21_V_per_m2": -6.03, "asymmetry": 0.15, "Vzz_axis": "at 26° to its shortest bond (to Fe)", "isotope": "55Mn", "quadrupole_coupling_size_MHz": 48.1, "highest_NQR_line_MHz": 14.4}, "Mn3": {"Vzz_1e21_V_per_m2": -2.44, "asymmetry": 0.75, "Vzz_axis": "at 85° to its shortest bond (to Mn)", "isotope": "55Mn", "quadrupole_coupling_size_MHz": 19.5, "highest_NQR_line_MHz": 5.37}, "Fe1": {"Vzz_1e21_V_per_m2": -4.95, "asymmetry": 0.94}, "Fe2": {"Vzz_1e21_V_per_m2": -7.45, "asymmetry": 0.34}}}, "ground_state": {"method": "r²SCAN", "program": "dft", "energy_above_hull_meV_per_atom": 74, "magnetic_order": "ferrimagnetic", "kind_of_order_is_decided_in_this_method": false}, "notes_on_the_results": {"notes": ["By Löwdin's projections, Mn1's d orbitals hold 5.72 electrons, and dxy + dx²−y² − (dxz + dyz)/2 − dz² is −0.01, with z along the axis of Vzz; Mn2's d orbitals hold 5.68 electrons, and dxy + dx²−y² − (dxz + dyz)/2 − dz² is −0.17, with z along the axis of Vzz; Mn3's d orbitals hold 5.60 electrons, and dxy + dx²−y² − (dxz + dyz)/2 − dz² is +0.05, with z along the axis of Vzz. These counts move charge from anions to cations, so they compare only between sites with like neighbours, and to about 0.03 electron. A positive imbalance makes Vzz more positive, but uneven p orbitals, which aren't counted, often outweigh it.", "At Y, Fe1 and Fe2, a coarser mesh of k-points may change the gradient by up to a quarter, or by 0.04 × 10²¹ V/m² where it is small.", "Where the asymmetry is near 1, Vzz's sign and axis say little.", "The remaining notes are on the crystal's structure and ground state.", "The magnetic order is undecided, since the lowest states are too close to rank with confidence."]}, "run_times": {"this_property": ["r²SCAN single point with electric field gradients, 2 runs (13 atoms, spin-polarised): 2.1 min (600 k-points) and 4.2 min (1,029 k-points) on 16 vCPUs (Intel Xeon).", "r²SCAN single point (13 atoms, 600 k-points, spin-polarised): 7.0 min on 16 vCPUs (Intel Xeon).", "Together these used 3.5 vCPU-hours."]}}